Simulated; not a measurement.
{"series": "On surfaces of ZrF₄, a metal atom takes 4 Br in exchange for the surface's halide", "what_changes": "the face or the site", "about": "These values are gathered from the members' own records, and the series may have further members that aren't given here. A pair of members is compared in the methods that have both. The methods disagree on it if two put it in opposite orders, each by more than any stated margin, and it's otherwise too close to tell if one is within that margin. Signs are counted likewise. A percentage is null where the mean size is within the margin. Agreement between methods doesn't show that they're right.", "quantities": [{"quantity": "the energy to take up the last ligand from its acid, in eV", "methods_and_checks": ["A model of a step in thermal atomic layer etching. Materials and reagents are varied systematically, so this pair needn't be a known or workable etch. Each value is the energy of its equation's right side less the left, so a large positive one is a very unfavourable step. What isn't in square brackets is a gas. Each gas is the one written molecule, though some would condense or form dimers, as those of Al and Ga do strongly. Plane-wave PAW DFT, with no zero-point terms. Learned potentials proposed the structures, r²SCAN+rVV10 converged them, and any other method is a single point on those. RPBE has no dispersion term, so can put a state that dispersion binds, as it does a large adsorbed molecule, far too high. This sort missed our check against the temperatures at which chlorosilanes and TiCl₄ begin to etch fluoride powders, which tests only an order. Over 17 cases, the energy of an atom's whole removal from one flat face in r²SCAN+rVV10 put 28 of 38 like pairs (74%) in the measured order, where the mark was 75% and chance gives 50%. Those cases rest on seven slabs, and no other ligand or sort of surface was tested. With two or more ligands on the atom, one search alone can miss a far lower form. "], "members": [{"member": "amorphous ZrF₄", "note": "[Zr with 3 Br] + HBr → [Zr with 4 Br] + HF. With 3 Br, the Zr atom has moved 2.6 Å from its site. With 4 Br, the Zr atom has moved 3.1 Å from its site, and is already partly removed. By a learned potential, the surface with 4 Br on its Zr atom and 4 F fewer is metastable by about 0.8 eV. Its own record lists a doubt.", "r²SCAN+rVV10": 0.68, "HSE06-D3(BJ)": 0.53, "rev-vdW-DF2": 0.67, "RPBE": 0.85, "ωB97M-V": 0.7}, {"member": "β-ZrF₄(-111)", "note": "[Zr with 3 Br] + HBr → [Zr with 4 Br] + HF. By a learned potential, the surface with 4 Br on its Zr atom and 4 F fewer is metastable by about 0.5 eV.", "r²SCAN+rVV10": 0.86, "HSE06-D3(BJ)": 0.75, "rev-vdW-DF2": 0.94, "RPBE": 1.41, "ωB97M-V": 0.82}, {"member": "β-ZrF₄(100)", "note": "[Zr with 3 Br] + HBr → [Zr with 4 Br] + HF. By a learned potential, the surface with 4 Br on its Zr atom and 4 F fewer is metastable by about 0.8 eV.", "r²SCAN+rVV10": 0.96, "HSE06-D3(BJ)": 0.83, "rev-vdW-DF2": 0.95, "RPBE": 1.2, "ωB97M-V": 1.0}, {"member": "β-ZrF₄(100) with one added ZrF₄ unit", "note": "[Zr with 3 Br] + HBr → [Zr with 4 Br] + HF. It starts from a rebuilt surface, 0.06 eV below the prepared one in r²SCAN+rVV10, in which the Zr atom has 6 F as neighbours. HSE06-D3(BJ), rev-vdW-DF2 and above all RPBE put the prepared surface below the rebuilt one, which shifts their values wherever only one side is rebuilt. With 4 Br, 1 of the surface's own F has gone to a new site, and that state's energy includes this, on which the methods can differ much. By a learned potential, the surface with 4 Br on its Zr atom and 4 F fewer is metastable by about 0.3 eV.", "r²SCAN+rVV10": 0.4, "HSE06-D3(BJ)": 0.26, "rev-vdW-DF2": 0.37, "ωB97M-V": 0.39}]}, {"quantity": "the energy for the atom to leave with its ligands, in eV", "methods_and_checks": ["A model of a step in thermal atomic layer etching. Materials and reagents are varied systematically, so this pair needn't be a known or workable etch. Each value is the energy of its equation's right side less the left, so a large positive one is a very unfavourable step. What isn't in square brackets is a gas. Each gas is the one written molecule, though some would condense or form dimers, as those of Al and Ga do strongly. Plane-wave PAW DFT, with no zero-point terms. Learned potentials proposed the structures, r²SCAN+rVV10 converged them, and any other method is a single point on those. RPBE has no dispersion term, so can put a state that dispersion binds, as it does a large adsorbed molecule, far too high. This sort missed our check against the temperatures at which chlorosilanes and TiCl₄ begin to etch fluoride powders, which tests only an order. Over 17 cases, the energy of an atom's whole removal from one flat face in r²SCAN+rVV10 put 28 of 38 like pairs (74%) in the measured order, where the mark was 75% and chance gives 50%. Those cases rest on seven slabs, and no other ligand or sort of surface was tested. With two or more ligands on the atom, one search alone can miss a far lower form. "], "members": [{"member": "amorphous ZrF₄", "note": "[Zr with 4 Br] → [vacancy] + ZrBr₄. With 4 Br, the Zr atom has moved 3.1 Å from its site, and is already partly removed. By a learned potential, the surface with 4 Br on its Zr atom and 4 F fewer is metastable by about 0.8 eV. Its own record lists a doubt.", "r²SCAN+rVV10": 1.49, "HSE06-D3(BJ)": 1.6, "rev-vdW-DF2": 1.13, "ωB97M-V": 1.49}, {"member": "β-ZrF₄(-111)", "note": "[Zr with 4 Br] → [vacancy] + ZrBr₄. By a learned potential, the surface with 4 Br on its Zr atom and 4 F fewer is metastable by about 0.5 eV.", "r²SCAN+rVV10": 1.26, "HSE06-D3(BJ)": 1.23, "rev-vdW-DF2": 0.53, "RPBE": -1.85, "ωB97M-V": 1.37}, {"member": "β-ZrF₄(100)", "note": "[Zr with 4 Br] → [vacancy] + ZrBr₄. By a learned potential, the surface with 4 Br on its Zr atom and 4 F fewer is metastable by about 0.8 eV.", "r²SCAN+rVV10": 1.95, "HSE06-D3(BJ)": 1.82, "rev-vdW-DF2": 1.1, "RPBE": -1.67, "ωB97M-V": 2.09}, {"member": "β-ZrF₄(100) with one added ZrF₄ unit", "note": "[Zr with 4 Br] → [vacancy] + ZrBr₄. It starts from a rebuilt surface, 0.06 eV below the prepared one in r²SCAN+rVV10, in which the Zr atom has 6 F as neighbours. HSE06-D3(BJ), rev-vdW-DF2 and above all RPBE put the prepared surface below the rebuilt one, which shifts their values wherever only one side is rebuilt. With 4 Br, 1 of the surface's own F has gone to a new site, and that state's energy includes this, on which the methods can differ much. By a learned potential, the surface with 4 Br on its Zr atom and 4 F fewer is metastable by about 0.3 eV.", "r²SCAN+rVV10": 1.53, "HSE06-D3(BJ)": 1.4, "rev-vdW-DF2": 0.98, "ωB97M-V": 1.63}]}, {"quantity": "the energy of the whole removal from this site, in eV", "methods_and_checks": ["A model of a step in thermal atomic layer etching. Materials and reagents are varied systematically, so this pair needn't be a known or workable etch. Each value is the energy of its equation's right side less the left, so a large positive one is a very unfavourable step. What isn't in square brackets is a gas. Each gas is the one written molecule, though some would condense or form dimers, as those of Al and Ga do strongly. Plane-wave PAW DFT, with no zero-point terms. Learned potentials proposed the structures, r²SCAN+rVV10 converged them, and any other method is a single point on those. RPBE has no dispersion term, so can put a state that dispersion binds, as it does a large adsorbed molecule, far too high. This sort missed our check against the temperatures at which chlorosilanes and TiCl₄ begin to etch fluoride powders, which tests only an order. Over 17 cases, the energy of an atom's whole removal from one flat face in r²SCAN+rVV10 put 28 of 38 like pairs (74%) in the measured order, where the mark was 75% and chance gives 50%. Those cases rest on seven slabs, and no other ligand or sort of surface was tested. With two or more ligands on the atom, one search alone can miss a far lower form. "], "members": [{"member": "amorphous ZrF₄", "note": "[surface] + 4 HBr → [vacancy] + ZrBr₄ + 4 HF. Its own record lists a doubt.", "r²SCAN+rVV10": 3.67, "HSE06-D3(BJ)": 3.14, "rev-vdW-DF2": 3.24, "ωB97M-V": 3.82}, {"member": "β-ZrF₄(-111)", "note": "[surface] + 4 HBr → [vacancy] + ZrBr₄ + 4 HF.", "r²SCAN+rVV10": 3.44, "HSE06-D3(BJ)": 2.82, "rev-vdW-DF2": 2.87, "RPBE": 1.46, "ωB97M-V": 3.59}, {"member": "β-ZrF₄(100)", "note": "[surface] + 4 HBr → [vacancy] + ZrBr₄ + 4 HF.", "r²SCAN+rVV10": 4.14, "HSE06-D3(BJ)": 3.5, "rev-vdW-DF2": 3.41, "RPBE": 1.58, "ωB97M-V": 4.34}, {"member": "β-ZrF₄(100) with one added ZrF₄ unit", "note": "[surface] + 4 HBr → [vacancy] + ZrBr₄ + 4 HF. It starts from a rebuilt surface, 0.06 eV below the prepared one in r²SCAN+rVV10, in which the Zr atom has 6 F as neighbours. HSE06-D3(BJ), rev-vdW-DF2 and above all RPBE put the prepared surface below the rebuilt one, which shifts their values wherever only one side is rebuilt.", "r²SCAN+rVV10": 2.79, "HSE06-D3(BJ)": 1.94, "rev-vdW-DF2": 2.06, "RPBE": 0.06, "ωB97M-V": 2.96}]}, {"quantity": "the energy to take up the last ligand from another reagent, in eV", "methods_and_checks": ["A model of a step in thermal atomic layer etching. Materials and reagents are varied systematically, so this pair needn't be a known or workable etch. Each value is the energy of its equation's right side less the left, so a large positive one is a very unfavourable step. What isn't in square brackets is a gas. Each gas is the one written molecule, though some would condense or form dimers, as those of Al and Ga do strongly. Plane-wave PAW DFT, with no zero-point terms. Learned potentials proposed the structures, r²SCAN+rVV10 converged them, and any other method is a single point on those. RPBE has no dispersion term, so can put a state that dispersion binds, as it does a large adsorbed molecule, far too high. This sort missed our check against the temperatures at which chlorosilanes and TiCl₄ begin to etch fluoride powders, which tests only an order. Over 17 cases, the energy of an atom's whole removal from one flat face in r²SCAN+rVV10 put 28 of 38 like pairs (74%) in the measured order, where the mark was 75% and chance gives 50%. Those cases rest on seven slabs, and no other ligand or sort of surface was tested. With two or more ligands on the atom, one search alone can miss a far lower form. "], "members": [{"member": "amorphous ZrF₄", "note": "[Zr with 3 Br] + SiBr₄ → [Zr with 4 Br] + SiFBr₃. With 3 Br, the Zr atom has moved 2.6 Å from its site. With 4 Br, the Zr atom has moved 3.1 Å from its site, and is already partly removed. By a learned potential, the surface with 4 Br on its Zr atom and 4 F fewer is metastable by about 0.8 eV. Its own record lists a doubt.", "r²SCAN+rVV10": 0.13, "HSE06-D3(BJ)": 0.13, "rev-vdW-DF2": 0.19, "RPBE": 0.39, "ωB97M-V": 0.17}, {"member": "β-ZrF₄(-111)", "note": "[Zr with 3 Br] + SiBr₄ → [Zr with 4 Br] + SiFBr₃. By a learned potential, the surface with 4 Br on its Zr atom and 4 F fewer is metastable by about 0.5 eV.", "r²SCAN+rVV10": 0.31, "HSE06-D3(BJ)": 0.34, "rev-vdW-DF2": 0.46, "RPBE": 0.96, "ωB97M-V": 0.29}, {"member": "β-ZrF₄(100)", "note": "[Zr with 3 Br] + SiBr₄ → [Zr with 4 Br] + SiFBr₃. By a learned potential, the surface with 4 Br on its Zr atom and 4 F fewer is metastable by about 0.8 eV.", "r²SCAN+rVV10": 0.41, "HSE06-D3(BJ)": 0.43, "rev-vdW-DF2": 0.47, "RPBE": 0.74, "ωB97M-V": 0.47}, {"member": "β-ZrF₄(100) with one added ZrF₄ unit", "note": "[Zr with 3 Br] + SiBr₄ → [Zr with 4 Br] + SiFBr₃. It starts from a rebuilt surface, 0.06 eV below the prepared one in r²SCAN+rVV10, in which the Zr atom has 6 F as neighbours. HSE06-D3(BJ), rev-vdW-DF2 and above all RPBE put the prepared surface below the rebuilt one, which shifts their values wherever only one side is rebuilt. With 4 Br, 1 of the surface's own F has gone to a new site, and that state's energy includes this, on which the methods can differ much. By a learned potential, the surface with 4 Br on its Zr atom and 4 F fewer is metastable by about 0.3 eV.", "r²SCAN+rVV10": -0.15, "rev-vdW-DF2": -0.11, "RPBE": 0.03}]}, {"quantity": "the energy of the whole removal from this site by that reagent, in eV", "methods_and_checks": ["A model of a step in thermal atomic layer etching. Materials and reagents are varied systematically, so this pair needn't be a known or workable etch. Each value is the energy of its equation's right side less the left, so a large positive one is a very unfavourable step. What isn't in square brackets is a gas. Each gas is the one written molecule, though some would condense or form dimers, as those of Al and Ga do strongly. Plane-wave PAW DFT, with no zero-point terms. Learned potentials proposed the structures, r²SCAN+rVV10 converged them, and any other method is a single point on those. RPBE has no dispersion term, so can put a state that dispersion binds, as it does a large adsorbed molecule, far too high. This sort missed our check against the temperatures at which chlorosilanes and TiCl₄ begin to etch fluoride powders, which tests only an order. Over 17 cases, the energy of an atom's whole removal from one flat face in r²SCAN+rVV10 put 28 of 38 like pairs (74%) in the measured order, where the mark was 75% and chance gives 50%. Those cases rest on seven slabs, and no other ligand or sort of surface was tested. With two or more ligands on the atom, one search alone can miss a far lower form. "], "members": [{"member": "amorphous ZrF₄", "note": "[surface] + 4 SiBr₄ → [vacancy] + ZrBr₄ + 4 SiFBr₃. Its own record lists a doubt.", "r²SCAN+rVV10": 1.47, "HSE06-D3(BJ)": 1.52, "rev-vdW-DF2": 1.32, "ωB97M-V": 1.68}, {"member": "β-ZrF₄(-111)", "note": "[surface] + 4 SiBr₄ → [vacancy] + ZrBr₄ + 4 SiFBr₃.", "r²SCAN+rVV10": 1.24, "HSE06-D3(BJ)": 1.21, "rev-vdW-DF2": 0.95, "RPBE": -0.37, "ωB97M-V": 1.45}, {"member": "β-ZrF₄(100)", "note": "[surface] + 4 SiBr₄ → [vacancy] + ZrBr₄ + 4 SiFBr₃.", "r²SCAN+rVV10": 1.95, "HSE06-D3(BJ)": 1.89, "rev-vdW-DF2": 1.49, "RPBE": -0.25, "ωB97M-V": 2.2}, {"member": "β-ZrF₄(100) with one added ZrF₄ unit", "note": "[surface] + 4 SiBr₄ → [vacancy] + ZrBr₄ + 4 SiFBr₃. It starts from a rebuilt surface, 0.06 eV below the prepared one in r²SCAN+rVV10, in which the Zr atom has 6 F as neighbours. HSE06-D3(BJ), rev-vdW-DF2 and above all RPBE put the prepared surface below the rebuilt one, which shifts their values wherever only one side is rebuilt.", "r²SCAN+rVV10": 0.6, "ωB97M-V": 0.82}]}]}